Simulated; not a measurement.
{"formula": "Y3Ir2Au", "space_group": "P4/mmm", "property": "Mössbauer parameters", "of": {"nucleus": "193Ir"}, "method": {"name": "r²SCAN", "program": "dft", "known_error": "These runs use the DFT code's usual PAW data, as the ground state did."}, "notes": ["The hyperfine field rests on the calculated magnetic order, leaves out its orbital and dipolar parts, which can be as large, and isn't given as a value. It has hardly been tested at this nucleus, and may be several times off.", "Spin–orbit coupling is left out, which can move the gradients at and beside Ir and Au. In our tests it moved some heavy elements' by next to nothing, and Bi's in Bi₂Se₃ by over half.", "The gradients are those of the magnetic state, whose order, uneven filling of the orbitals or slight distortion can give a site a gradient or an asymmetry that the structure's symmetry forbids."], "caution": "Some of these results are doubtful; see the notes after them.", "structure": {"cell": {"a": 3.418, "c": 10.776}, "sites": [["Y", "1a", 0, 0, 0], ["Y", "2g", 0, 0, 0.3188], ["Ir", "2h", 0.5, 0.5, 0.1625], ["Au", "1d", 0.5, 0.5, 0.5]], "relaxed_in": "r²SCAN", "starting_structure": "a calculated one from the Alexandria database"}, "values": {"sites": {"Ir": {"isomer_shift_mm_per_s": 1.52, "quadrupole_splitting_mm_per_s": -0.04, "contact_hyperfine_field_T": null}}}, "ground_state": {"method": "r²SCAN", "program": "dft", "energy_above_hull_meV_per_atom": 4, "magnetic_order": "antiferromagnetic", "kind_of_order_is_decided_in_this_method": false}, "notes_on_the_results": {"notes": ["The parameters are for atoms at rest. Velocities are for the γ ray of 73 keV. The splitting has the sign of eQVzz, for the ground level's tabulated quadrupole moment Q of +751 mb (Stone, IAEA, INDC(NDS)-0833, 2021).", "At Ir, a coarser mesh of k-points changes the quadrupole splitting by 0.04 mm/s.", "So its gradient, in 10²¹ V/m², isn't given as a value: Vzz = −0.25 along c and η = 0.", "At Ir the calculation gives a contact hyperfine field of size 65.2 T.", "By Löwdin's projections in the DFT code, Ir's d orbitals hold 8.14 electrons, and dxy + dx²−y² − (dxz + dyz)/2 − dz² is −0.06, with z along the axis of Vzz. These counts move charge from anions to cations, so they compare only between sites with like neighbours, and to about 0.03 electron. A positive imbalance makes Vzz more positive, but uneven p orbitals, which aren't counted, often outweigh it.", "The isomer shift is against Ir metal, from the density at the nucleus by a straight line that is fitted to the measured shifts of 7 sites. So few sites make the known error itself unsure, and five of them are complex ions, which we calculated in salts of our own choice.", "The remaining notes are on the crystal's structure and ground state.", "The magnetic order is undecided, since the lowest states are too close to rank with confidence. DFT often gives a metal weak moments that the real one lacks, so this one's may not be real."]}, "run_times": {"this_property": ["r²SCAN single point with electric field gradients (6 atoms, 3,240 k-points, spin-polarised): 2.4 min on 4 vCPUs (Intel Xeon).", "r²SCAN single point with electric field gradients on a coarser k-mesh as a check (6 atoms, 1,452 k-points, spin-polarised): 2.7 min on 4 vCPUs (Intel Xeon).", "r²SCAN single point (6 atoms, 726 k-points, spin-polarised): 1.8 min on 4 vCPUs (Intel Xeon).", "Together these used 28 vCPU-minutes."]}}